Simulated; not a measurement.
{"formula": "Na2TiF6", "space_group": "P321", "property": "spin–orbit splittings at the band edges", "method": {"name": "r²SCAN with spin–orbit coupling", "program": "dft", "known_error": "In our tests on 11 semiconductors with no atom heavier than tellurium, r²SCAN's split-off energies were typically 5% under the measured ones (in Carrier and Wei, arXiv:cond-mat/0403409), while its gaps are usually too narrow, and its spin splittings have had only one test against measurement (Sakano et al., arXiv:1205.3005)."}, "notes": ["The bands, and so the gap, were made self-consistent with spin–orbit coupling, with no atom moved.", "Coordinates of k are in the reciprocal axes of the conventional cell.", "The remaining notes are on the crystal's structure and ground state.", "The gap of a halide in r²SCAN is typically 25 to 35% too narrow, by our tests."], "structure": {"cell": {"a": 9.163, "c": 5.076}, "sites": [["Na", "3e", 0.3724, 0, 0], ["Na", "3f", 0.708, 0, 0.5], ["Ti", "1a", 0, 0, 0], ["Ti", "2d", "1/3", "2/3", 0.5001], ["F", "6g", 0.0837, 0.1933, 0.7898], ["F", "6g", 0.1407, 0.5904, 0.7108], ["F", "6g", 0.2252, 0.4728, 0.2897]], "relaxed_in": "r²SCAN", "starting_structure": "a calculated one from the Materials Project"}, "values": {"r²SCAN_gap_without_the_coupling_eV": 5.53, "r²SCAN_gap_with_the_coupling_eV": 5.52, "valence_top_at": "near k = (0.38, 0, 0.25)", "conduction_bottom_at": "Γ", "valence_spin_splitting_meV": 13, "conduction_spin_splitting_meV": 0, "conduction_spin_splitting_coefficient_α_eV_Å": "under 0.05"}, "ground_state": {"method": "r²SCAN", "program": "dft", "energy_above_hull_meV_per_atom": 0, "magnetic_order": "none"}, "notes_on_the_results": {"notes": ["Without the coupling, neither edge is a threefold level that lies clear of the other bands, so no split-off energy is given.", "Spins at the valence edge: the band's two branches lie 13 meV apart. The edge is a valley away from the k-points at which time reversal makes them meet, so it has no linear coefficient.", "Spins at the conduction edge: the band's two branches lie within 1 meV of each other. Near Γ they have no splitting that is linear in k, or one with a coefficient under 0.05 eV Å."]}, "run_times": {"this_property": ["r²SCAN+SOC single point with band energies (27 atoms, 36 k-points, with a search for the band edges over many further k-points): 73 s on 16 vCPUs (AMD EPYC)."]}}